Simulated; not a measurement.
{"formula": "SrIr2Ga2B", "space_group": "P4/mmm", "property": "electric field gradients and quadrupole couplings", "method": {"name": "r²SCAN", "program": "dft", "known_error": "These runs use's own PAW data, which differ from the ground state's."}, "notes": ["The gradients are for atoms at rest. Vzz is the tensor's principal value of largest size. A coupling is the size of eQVzz/h, for the isotope's tabulated quadrupole moment Q (Stone, IAEA, INDC(NDS)-0833, 2021).", "Spin–orbit coupling is left out, which can move the gradients at and beside Ir. In our tests it moved some heavy elements' by next to nothing, and Bi's in Bi₂Se₃ by over half."], "caution": "Some of these results are doubtful; see the notes after them.", "values": {"sites": {"Sr": {"Vzz_1e21_V_per_m2": -2.2, "asymmetry": 0.0, "isotope": "87Sr", "quadrupole_coupling_size_MHz": 16.3, "highest_NQR_line_MHz": 2.71}, "Ir": {"Vzz_1e21_V_per_m2": 21.8, "asymmetry": 0.05, "Vzz_axis": "at right angles to c", "isotope": "191Ir", "quadrupole_coupling_size_MHz": 431, "highest_NQR_line_MHz": 215}, "Ga": {"Vzz_1e21_V_per_m2": -2.33, "asymmetry": 0.0, "isotope": "69Ga", "quadrupole_coupling_size_MHz": 9.62, "highest_NQR_line_MHz": 4.81}, "B": {"Vzz_1e21_V_per_m2": 2.14, "asymmetry": 0.0, "isotope": "11B", "quadrupole_coupling_size_MHz": 2.1, "highest_NQR_line_MHz": 1.05}}}, "structure": {"cell": {"a": 4.16, "c": 5.85}, "sites": [["Sr", "1a", 0, 0, 0], ["Ir", "2e", 0, 0.5, 0.5], ["Ga", "2h", 0.5, 0.5, 0.2257], ["B", "1b", 0, 0, 0.5]], "relaxed_in": "r²SCAN", "starting_structure": "a calculated one from the Alexandria database"}, "ground_state": {"method": "r²SCAN", "program": "dft", "energy_above_hull_meV_per_atom": 81, "magnetic_order": "none"}, "notes_on_the_results": {"notes": ["Among the atoms of Ir, Vzz lies along 2 different directions.", "By Löwdin's projections in the DFT code, Ir's d orbitals hold 7.91 electrons, and dxy + dx²−y² − (dxz + dyz)/2 − dz² is +0.03, with z along the axis of Vzz. These counts move charge from anions to cations, so they compare only between sites with like neighbours, and to about 0.03 electron. A positive imbalance makes Vzz more positive, but uneven p orbitals, which aren't counted, often outweigh it.", "The gradient at Ir is less sure than the known error says.", "At Sr, Ga and B, a coarser mesh of k-points may change the gradient by up to a quarter, or by 0.04 × 10²¹ V/m² where it is small."]}, "run_times": {"this_property": ["r²SCAN single point with electric field gradients (6 atoms, 3,920 k-points): 81 s on 4 vCPUs (Intel Xeon).", "r²SCAN single point with electric field gradients on a coarser k-mesh as a check (6 atoms, 1,792 k-points): 11 s on 4 vCPUs (Intel Xeon).", "r²SCAN single point (6 atoms, 864 k-points): 14 s on 4 vCPUs (Intel Xeon).", "Together these used 7.1 vCPU-minutes."]}}